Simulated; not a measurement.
{"formula": "Sc2Mg3Zr", "space_group": "P4/mmm", "property": "magnetic ordering temperature, exchange couplings and magnons", "method": {"name": "r²SCAN linear response, with a classical Monte Carlo", "program": "The DFT code and UppASD 6.0.2"}, "notes": ["The spins are turned slightly, with all the electrons free to relax, and the energy is mapped on E = −Σ J e·e over pairs of unit vectors, so a positive J favours parallel spins.", "The model leaves out anisotropy, which can hold a collinear order against a small gain.", "The Curie–Weiss temperature is much rougher than an ordering temperature, and can have the wrong sign where couplings compete.", "A coupling's neighbours are the number of such pairs that an atom of its first site has, on average."], "caution": "Some of these results are doubtful; see the notes after them.", "values": {"curie_temperature_K": null, "mean_field_temperature_K": null, "curie_weiss_temperature_K": -0.095, "model_keeps_the_order": false, "magnon_bandwidth_meV": null, "mean_spins_with_what_they_induce_μB": {"Sc": 0.18, "Zr": 0.1}, "chief_couplings": [{"pair": "Sc–Sc", "distance_Å": 3.53, "neighbours": 4, "spins": "parallel", "J_meV": 0.34}, {"pair": "Sc–Sc", "distance_Å": 3.8, "neighbours": 1, "spins": "parallel", "J_meV": 1.33}, {"pair": "Sc–Sc", "distance_Å": 4.99, "neighbours": 4, "spins": "parallel", "J_meV": -0.65}, {"pair": "Sc–Sc", "distance_Å": 5.19, "neighbours": 4, "spins": "parallel", "J_meV": -0.22}, {"pair": "Sc–Sc", "distance_Å": 7.15, "neighbours": 1, "spins": "parallel", "J_meV": -0.41}, {"pair": "Zr–Zr", "distance_Å": 3.53, "neighbours": 4, "spins": "parallel", "J_meV": 0.13}, {"pair": "Sc–Zr", "distance_Å": 3.57, "neighbours": 1, "spins": "opposed", "J_meV": 0.41}, {"pair": "Sc–Zr", "distance_Å": 5.02, "neighbours": 4, "spins": "opposed", "J_meV": -0.28}]}, "structure": {"cell": {"a": 3.531, "c": 10.948}, "sites": [["Sc", "2g", 0, 0, 0.1736], ["Mg", "1c", 0.5, 0.5, 0], ["Mg", "2h", 0.5, 0.5, 0.3373], ["Zr", "1b", 0, 0, 0.5]], "relaxed_in": "r²SCAN", "starting_structure": "a calculated one from the Alexandria database"}, "ground_state": {"method": "r²SCAN", "program": "dft", "energy_above_hull_meV_per_atom": 54, "magnetic_order": "ferromagnetic", "kind_of_order_is_decided_in_this_method": false}, "notes_on_the_results": {"notes": ["No d or f shell in it has a moment of over 0.25 μB, so the model takes the atoms with the largest moments for its spins. Such moments needn't act as rigid spins, so its temperatures may be far off.", "In this calculation it is a metal.", "All of one atom's couplings add up to: Sc +2.77, Zr +1.71 meV. In such a sum each counts as positive where it favours this order. The model fades them out between 12 and 24 Å, and each sum is of the faded ones, though the chief couplings are given whole. Couplings that aren't listed change these sums markedly. In the model, parallel spins lie 1.7 meV per spin above this order, with the structure held.", "Cooled in UppASD, the model ends in a spiral or canted state, 1.4 meV per spin below this order. That gain is 53.3% of the cooled state's energy. In that state the Sc–Sc pairs at 4.99 Å that are parallel in this order have a mean cosine of −1.00, and the Sc–Zr pairs at 5.02 Å that are opposed in this order have a mean cosine of 0.00.", "In a classical Monte Carlo (UppASD) the cooled state orders at 22 K, against 28 K in mean field. Since that state isn't the collinear order that was calculated, neither of its temperatures is given as a value. Couplings from small turns may not hold so far from the calculated order, so they suggest only that turning some spins would lower it. Moments this small change their size as they turn, which the model leaves out, so the temperatures may be wrong by a factor of two or more. In a ferrimagnet the Curie–Weiss temperature describes only the susceptibility far above the transition, and says little about the transition itself.", "The response is on a k-mesh of 980 points, with a smearing of 0.1 eV.", "A metal's distant couplings converge slowly. In our test on 142 metals of up to 16 atoms, by the force theorem, a k-mesh 1.5 times as fine, with the couplings faded out by 36 Å, changed the mean-field temperature by a median 1%. It changed those stiffnesses and magnon speeds that we would give as values by a median 3%, and one in ten by over 14%, and it reversed the order's stability against small turns in 9 of the metals.", "The remaining notes are on the crystal's structure and ground state.", "The magnetic order is undecided, since the lowest states are too close to rank with confidence. DFT often gives a metal weak moments that the real one lacks, so this one's may not be real."]}, "run_times": {"this_property": ["r²SCAN single point (6 atoms, 128 k-points, spin-polarised, light settings): 8 s on 4 vCPUs (AMD EPYC).", "r²SCAN single point with exchange couplings (6 atoms, 980 k-points, spin-polarised): 19 min on 8 vCPUs (Intel Xeon).", "UppASD, classical Heisenberg Monte Carlo temperature scan with the model's ground state (3 spins and 1,930 couplings per cell, supercells of some thousands of spins): 11 min on 2 vCPUs (AMD EPYC).", "Together these used 2.9 vCPU-hours."]}}